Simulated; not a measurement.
{"formula": "Sr2CuS3", "space_group": "Immm", "property": "plasma frequency and Fermi velocity", "method": {"name": "r²SCAN", "program": "The DFT code and BoltzTraP2 26.3.1", "known_error": "In our tests on 28 metals, its plasma frequencies missed the measured ones by 13% in the median and were mostly too high, most of all in the magnets Fe and FeSn, at 1.7 and 2.6 times the measured."}, "notes": ["BoltzTraP2 interpolated the bands from 598 irreducible k-points. The sums over the Fermi surface are at 300 K, without spin–orbit coupling. The plasma frequency is Drude's, unscreened. All electrons are taken to have one mean free path λ, which isn't calculated. Correlations that make electrons heavier are left out."], "caution": "Some of these results are doubtful; see the notes after them.", "structure": {"cell": {"a": 4.067, "b": 4.665, "c": 14.943}, "sites": [["Sr", "4i", 0, 0, 0.354], ["Cu", "2a", 0, 0, 0], ["S", "2d", 0.5, 0, 0.5], ["S", "4i", 0, 0, 0.154]], "relaxed_in": "r²SCAN", "starting_structure": "a calculated one from the Open Quantum Materials Database"}, "values": {"plasma_frequency_eV": 2.44, "rms_fermi_velocity_1e5_m_per_s": 6.97, "resistivity_times_mean_free_path_1e-16_ohm_m2": 57.5, "lowest_plasma_frequency_eV": 0.32, "highest_plasma_frequency_eV": 4.13, "resistivity_times_mean_free_path_along_best_axis_1e-16_ohm_m2": 20.1, "resistivity_times_mean_free_path_along_worst_axis_1e-16_ohm_m2": null}, "ground_state": {"method": "r²SCAN", "program": "dft", "energy_above_hull_meV_per_atom": 83, "magnetic_order": "none"}, "notes_on_the_results": {"notes": ["The plasma frequency is 4.13 eV along b, 0.82 along c and 0.32 along a, with a root mean square of 2.44. On their own k-mesh, these sums have 0.11 states per eV and atom at the Fermi level.", "The resistivity times λ is 20.1 × 10⁻¹⁶ Ω m² along b, 496 along c and 3100 along a, with a harmonic mean of 57.5. A product of over 999 isn't given as a value, since it is only rough, and the k-mesh's noise can make it far too low.", "Its free electrons move almost only along one direction. Such a metal often opens a gap by a Peierls distortion, which needs a larger cell or less symmetry than the relaxation allows."]}, "run_times": {"this_property": ["r²SCAN single point with band energies (6 atoms, 336 k-points, bands at 93 k-points): 8 s on 4 vCPUs (AMD EPYC).", "r²SCAN single point with band energies, 4 runs (6 atoms, 336 k-points): from 6 s (bands at 320 k-points) to 8 s (bands at 250 k-points) on 16 vCPUs, summing to 27 s.", "BoltzTraP2, band interpolation and Boltzmann transport, 3 runs (6 atoms, 1 band): from 2 s (93 irreducible k-points) to 2 s (598 irreducible k-points) on 4 vCPUs (Intel Xeon), summing to 6 s.", "Together these used 8.1 vCPU-minutes."]}}